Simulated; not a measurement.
{"formula": "TlHgMnCl5", "space_group": "C2/c", "property": "relaxed structure and formation energy", "method": {"name": "r²SCAN+U+rVV10 (U = 1.7 eV on Mn)", "program": "our DFT code", "known_error": "On oxides and halides with a U in our tests, it missed measured formation enthalpies by 0.03 eV per atom and volumes by 2% on average. Its competing phases and elements may have used any of our builds. Put on one zero, their energies agreed within 0.13 meV per atom in nine of ten, but about one magnetic run in fifty ended in another state."}, "notes": ["A learned potential took the relaxation's first steps, and DFT finished it. No distortion of lower symmetry was looked for, except any that an order of spins or orbitals brings, so the crystal may be unstable against one.", "The values with spin–orbit coupling rest on a further run, with no atom moved and the spins started along c. All the others leave it out. In our tests on six compounds, our DFT code and VASP differed by 0.01 eV per atom on average in the coupling's effect on the formation energy.", "The hull is built from a list of measured and predicted phases of these elements, in the same method. Most of those were relaxed by a learned potential and then loosely by DFT, which in a few left the potential's cell as it was.", "The energies of the metals with a U, and of O₂, F₂ and Cl₂, each have a shift that is fitted to measured formation enthalpies.", "A label such as Cl1 counts that element's sites, in the structure's order.", "Our list of phases has no other structure of this formula, so none was compared.", "Its gap is called direct or indirect in the zone of the magnetic cell, which is twice as large as the crystal's primitive cell and folds its bands.", "In our tests on five chlorides and bromides, the gap in r²SCAN with a U was up to 1.5 eV too narrow.", "r²SCAN+U+rVV10 can choose the wrong magnetic order, or give one to a crystal that really has none."], "structure": {"cell": {"a": 8.745, "b": 12.081, "c": 9.031, "beta": 110.85}, "sites": [["Tl", "4e", 0, 0.3547, 0.25], ["Hg", "4a", 0, 0, 0], ["Mn", "4e", 0, 0.6816, 0.25], ["Cl", "4e", 0, 0.0887, 0.25], ["Cl", "8f", 0.1259, 0.2059, 0.6133], ["Cl", "8f", 0.18, 0.4291, 0.9569]], "relaxed_in": "r²SCAN+U+rVV10 (U = 1.7 eV on Mn)", "before_relaxation": {"source": "a calculated one from the Alexandria database", "space_group": "C2/c", "cell": {"a": 8.991, "b": 12.308, "c": 9.386, "beta": 111.97}, "sites": [["Tl", "4e", 0, 0.3501, 0.25], ["Hg", "4a", 0, 0, 0], ["Mn", "4e", 0, 0.6848, 0.25], ["Cl", "4e", 0, 0.0829, 0.25], ["Cl", "8f", 0.1171, 0.2071, 0.6137], ["Cl", "8f", 0.1771, 0.4311, 0.9372]]}}, "values": {"formation_energy_eV_per_atom": -1.147, "energy_above_hull_meV_per_atom": 67, "band_gap_eV": 2.38, "gap_is_direct": false, "least_direct_gap_eV": 2.52, "density_g_per_cm3": 4.75, "volume_Å3_per_atom": 27.86, "magnetic_order": "antiferromagnetic", "kind_of_order_is_decided_in_this_method": true, "net_moment_μB_per_formula_unit": 0.0, "formation_energy_with_spin_orbit_eV_per_atom": -1.119, "band_gap_with_spin_orbit_eV": 2.37, "dimensions_of_bonding": 3, "is_polar": false, "nearest_neighbours_Å": {"Mn–Cl": 2.36, "Hg–Cl": 2.5, "Tl–Cl": 3.14}, "neighbours": {"Tl": "9 Cl at 3.14 to 3.64 Å", "Hg": "6 Cl (2 at 2.50, 2 at 2.77 and 2 at 2.82 Å)", "Mn": "4 Cl (2 at 2.36 and 2 at 2.38 Å) [MnCl₄ tetrahedron, angles 102 to 116°]", "Cl1": "2 Hg at 2.50 Å (129° apart) and 1 Tl at 3.21 Å", "Cl2": "1 Mn at 2.36 Å, 1 Hg at 2.77 Å (Mn–Cl–Hg 121°) and 2 Tl at 3.14 and 3.55 Å", "Cl3": "1 Mn at 2.38 Å, 1 Hg at 2.82 Å (Mn–Cl–Hg 129°) and 2 Tl at 3.27 and 3.64 Å"}, "shortest_distances_of_other_pairs_Å": {"Tl–Mn": 3.95}, "lowest_mixture_of_other_formulas": [{"formula": "TlMnCl3", "space_group": "Pnma", "share_of_atoms": 0.5, "formation_energy_eV_per_atom": -1.48, "structure_is_from": "the Materials Project"}, {"formula": "TlHg5Cl11", "space_group": "C2/m", "share_of_atoms": 0.425, "formation_energy_eV_per_atom": -0.827, "structure_is_from": "the Materials Project"}, {"formula": "MnCl2", "space_group": "R-3m", "share_of_atoms": 0.075, "formation_energy_eV_per_atom": -1.635, "structure_is_from": "the Materials Project"}], "energy_above_that_mixture_meV_per_atom": 67}, "notes_on_the_results": {"notes": ["Through its 9 Cl, Tl shares edges with 4 Tl, 4 Hg and 3 Mn, and corners with 2 Hg and 2 Mn. Through its 6 Cl, Hg shares edges with 4 Tl, and corners with 2 Tl, 2 Hg (Hg–Cl–Hg 129°) and 4 Mn. Through its 4 Cl, Mn shares edges with 3 Tl, and corners with 2 Tl and 4 Hg.", "The formation energy is relative to hcp Tl, solid Hg, Mn's fitted energy and Cl₂'s fitted energy.", "Occupations of the d shells' natural orbitals, out of 1 for each spin, with U = 1.7 eV on Mn: Mn, majority 1.00 × 2, 0.99 × 3 and minority 0.08, 0.07 × 2, 0.04, 0.03."]}, "run_times": {"relaxation_and_ground_state": ["The learned potential PET-OMat, first guess at the structure, which DFT may not use (16 atoms): 9 s on 4 vCPUs (AMD EPYC).", "Our DFT code, r²SCAN+U+rVV10 single point, 11 runs (spin-polarised): from 6 s (32 atoms, 8 k-points, light settings) to 23 s (32 atoms, 12 k-points, light settings) on 16 vCPUs, summing to 2.1 min.", "Our DFT code, r²SCAN+U+rVV10 single point, 4 runs (16 atoms, spin-polarised, light settings): from 18 s to 26 s (both of those: 18 k-points) on 4 vCPUs (Intel Xeon), summing to 80 s.", "Our DFT code, r²SCAN+U+rVV10 relaxation, 4 runs (spin-polarised): from 30 s (16 atoms, 96 k-points, 2 steps) to 45 s (16 atoms, 100 k-points, 2 steps) on 16 vCPUs (Intel Xeon), summing to 2.4 min.", "Our DFT code, r²SCAN+U+rVV10 single point with band energies, 5 runs (32 atoms, spin-polarised): from 17 s (48 k-points, bands at 10 k-points) to 71 s (48 k-points, bands at 30 k-points) on 16 vCPUs, summing to 3.6 min.", "Our DFT code, r²SCAN+U+rVV10+SOC single point with band energies (32 atoms, 8 k-points, bands at 13 k-points): 1.8 min on 16 vCPUs (Intel Xeon).", "Together these used 2.7 vCPU-hours."]}}